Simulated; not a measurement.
{"formula": "Y2ScRu5B2", "space_group": "P4/mbm", "property": "orbital make-up of the electronic states", "method": {"name": "r²SCAN, with Löwdin's projections of the states", "program": "our DFT code", "known_error": "In our tests on 61 crystals, our DFT code and VASP agreed within 0.05 eV on a centre and 1 point on a share nine times in ten, but another choice of orbitals often changes a share by 10 to 60% of itself, and typically moves a centre by 0.1 eV, or by 0.3 for an early metal's d and 0.7 for a metal's p."}, "notes": ["Our DFT code projects the states on free atoms' orbitals, made orthogonal by Löwdin's method, and our own script averages over energy, so counts and shares are approximate.", "A shell's centre is the mean energy of the middle 80% of its filled states, over all its element's atoms, and its marks are the means around their 10% and 90% points. Its count includes its share of the bonds, so a formally empty shell has one too.", "Energies are from the Fermi level, and states are counted down to −12 eV, or −17 for Y 4d, Sc 3d and B 2p. A shell may have gaps between its marks, so its centre is a mean and needn't be a level. Weight in a distant band can pull a mark far out, and the centre too.", "Densities of states are of both spins, and are converged to about 5%, except beside narrow peaks and in dips. Those at the Fermi level are averaged over about 0.1 eV, so beside a steep edge they take in its tail.", "The rest of the states lies in shells that aren't named, such as most elements' outer s, or in no orbital, as between the atoms. Most metals' empty p shells aren't projected on, so their neighbours' counts and shares take in part of that weight.", "The d shells of Y and Sc are wide enough to take in part of the neighbours' states, so their weight in the filled states and at the Fermi level can be too high."], "structure": {"cell": {"a": 9.687, "c": 3.128}, "sites": [["Y", "4g", 0.1757, 0.6757, 0], ["Sc", "2a", 0, 0, 0], ["Ru", "2c", 0, 0.5, 0.5], ["Ru", "8j", 0.0704, 0.2232, 0.5], ["B", "4g", 0.3779, 0.8779, 0]], "relaxed_in": "r²SCAN", "starting_structure": "a calculated one from the Alexandria database"}, "values": {"filled_shells": {"Y 4d": {"electrons_per_atom": 2.1, "centre_eV": -2.23, "lower_mark_eV": -5.2, "upper_mark_eV": -0.4}, "Sc 3d": {"electrons_per_atom": 1.8, "centre_eV": -1.53, "lower_mark_eV": -3.3, "upper_mark_eV": -0.3}, "Ru 4d": {"electrons_per_atom": 7.3, "centre_eV": -1.99, "lower_mark_eV": -4.3, "upper_mark_eV": -0.4}, "B 2p": {"electrons_per_atom": 2.3, "centre_eV": -3.6, "lower_mark_eV": -5.1, "upper_mark_eV": -0.9}}, "states_at_the_fermi_level_per_eV_per_atom": 0.82, "mean_states_per_eV_per_atom_in_ranges_from_the_fermi_level": {"−1.5 to 0 eV": 1.34, "−0.3 to 0 eV": 1.01, "0 to 0.3 eV": 0.63, "0 to 1.5 eV": 0.35}, "shares_at_the_fermi_level_percent": {"Ru 4d": 68, "Y 4d": 9, "B 2p": 6, "Sc 3d": 5, "the rest": 11}, "states_at_the_fermi_level_per_eV_per_atom_of_its_element": {"Y 4d": 0.39, "Sc 3d": 0.45, "Ru 4d": 1.12, "B 2p": 0.26}}, "ground_state": {"method": "r²SCAN", "program": "our DFT code", "energy_above_hull_meV_per_atom": 66, "magnetic_order": "none"}, "notes_on_the_results": {"notes": ["Within 1.5 eV of the Fermi level the density of states, per eV and atom and averaged over about 0.1 eV, is highest (1.52) at −1.20 eV. It stays above half of that from −2.12 to +0.08 eV, which reaches beyond those 1.5 eV. Within 1.5 eV of the Fermi level it is lowest (0.16) at +1.25 eV."]}, "run_times": {"this_property": ["Our DFT code, r²SCAN single point with density of states (20 atoms, 176 k-points, 1,029-point k-mesh for the density of states): 47 s on 16 vCPUs (Intel Xeon)."]}}